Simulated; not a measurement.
{"formula": "TbAg(C2O4)(SO4)·H2O", "space_group": "C2/m", "property": "orbital make-up of the electronic states", "method": {"name": "r²SCAN+rVV10, with Löwdin's projections of the states", "program": "our DFT code", "known_error": "In our tests on 61 crystals, our DFT code and VASP agreed within 0.05 eV on a centre and 1 point on a share nine times in ten, but another choice of orbitals often changes a share by 10 to 60% of itself, and typically moves a centre by 0.1 eV, or by 0.3 for an early metal's d and 0.7 for a metal's p."}, "notes": ["Our DFT code projects the states on free atoms' orbitals, made orthogonal by Löwdin's method, and our own script averages over energy, so counts and shares are approximate.", "A shell's centre is the mean energy of the middle 80% of its filled states, over all its element's atoms, and its marks are the means around their 10% and 90% points. Its count includes its share of the bonds, so a formally empty shell has one too.", "Energies are from the valence-band top, and states are counted down to −12 eV. A shell may have gaps between its marks, so its centre is a mean and needn't be a level. Weight in a distant band can pull a mark far out, and the centre too.", "The shares of the highest filled and the lowest empty state are means over any states that are degenerate with them. Those within 0.3 eV can differ, since a flatter band nearby can outweigh that state.", "The rest of the states lies in shells that aren't named, such as most elements' outer s, or in no orbital, as between the atoms. Most metals' empty p shells aren't projected on, so their neighbours' counts and shares take in part of that weight.", "The d shell of Tb is wide enough to take in part of the neighbours' states, so its weight in the filled states can be too high.", "The remaining notes are on the crystal's structure and ground state.", "Tb is calculated as trivalent, with its 4f electrons held in the core, so their moment and levels are left out. Its PAW file is pslibrary's, regenerated with an added f projector that was set by agreement with VASP.", "Tb's filled 4f level can really lie above the anions' bands, and narrow the gap greatly.", "r²SCAN+rVV10 puts Cu's and Ag's filled d levels too high, so such a compound's gap is typically 0.8 to 1.5 eV too narrow, and can close."], "caution": "Some of these results are doubtful; see the notes after them.", "values": {"filled_shells": {"Ag 4d": {"electrons_per_atom": 9.9, "centre_eV": -1.29, "lower_mark_eV": -3.0, "upper_mark_eV": -0.3}, "Tb 5d": {"electrons_per_atom": 1.2, "centre_eV": -4.98, "lower_mark_eV": -8.6, "upper_mark_eV": -1.8}, "H 1s": {"electrons_per_atom": 0.3, "centre_eV": -7.84, "lower_mark_eV": -9.3, "upper_mark_eV": -5.2}, "C 2p": {"electrons_per_atom": 1.9, "centre_eV": -7.21, "lower_mark_eV": -11.6, "upper_mark_eV": -3.5}, "S 3p": {"electrons_per_atom": 1.2, "centre_eV": -6.9, "lower_mark_eV": -7.7, "upper_mark_eV": -4.6}, "O 2p": {"electrons_per_atom": 4.8, "centre_eV": -3.98, "lower_mark_eV": -7.8, "upper_mark_eV": -1.2}}, "shares_within_0.3_eV_of_the_valence_band_top_percent": {"Ag 4d": 62, "O 2p": 31, "C 2p": 2, "the rest": 5}, "shares_within_0.3_eV_of_the_conduction_band_bottom_percent": {"C 2p": 46, "O 2p": 45, "Tb 5d": 2, "Ag 4d": 1, "the rest": 6}, "shares_of_the_highest_filled_state_percent": {"Ag 4d": 49, "O 2p": 41, "C 2p": 2, "the rest": 7}, "shares_of_the_lowest_empty_state_percent": {"C 2p": 45, "O 2p": 45, "Tb 5d": 3, "the rest": 7}}, "structure": {"cell": {"a": 13.526, "b": 6.876, "c": 9.011, "beta": 116.12}, "sites": [["Ag", "4i", 0.0818, 0, 0.1665], ["Tb", "4i", 0.2444, 0, 0.7623], ["H", "4i", 0.3053, 0, 0.4813], ["H", "4i", 0.4179, 0, 0.6416], ["C", "4g", 0, 0.39, 0], ["C", "4i", 0.0182, 0, 0.4305], ["S", "4i", 0.3283, 0, 0.2031], ["O", "4i", 0.0557, 0, 0.7154], ["O", "4i", 0.1198, 0, 0.4723], ["O", "4i", 0.2561, 0, 0.0229], ["O", "4i", 0.3378, 0, 0.6006], ["O", "4i", 0.4441, 0, 0.238], ["O", "8j", 0.0896, 0.3083, 0.0892], ["O", "8j", 0.1986, 0.3274, 0.7217]], "relaxed_in": "r²SCAN+rVV10", "starting_structure": "a calculated one from the Materials Project"}, "ground_state": {"method": "r²SCAN+rVV10", "program": "our DFT code", "energy_above_hull_meV_per_atom": 54, "magnetic_order_without_4f_moments": "none"}, "notes_on_the_results": {"notes": ["What a shell has below the lowest energy that is counted, as in the 2s bands of N, O and F, is left out, so its count can be short. That limit may run through a band here, so the marks and centres of C 2p may depend on it."]}, "run_times": {"this_property": ["Our DFT code, r²SCAN+rVV10 single point with density of states (32 atoms, 75 k-points, 700-point k-mesh for the density of states): 83 s on 16 vCPUs (AMD EPYC)."]}}